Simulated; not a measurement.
{"formula": "LaZr2Cu", "space_group": "P4mm", "property": "Bader charges", "method": {"name": "r²SCAN, with Bader's analysis of the density", "program": "our DFT code", "known_error": "In our tests on over 100 crystals, our DFT code's and VASP's mean charges of an element differed by 0.01 e in the median, and by about 0.3 e at most, in perchlorates, where our DFT code's match a calculation with all the electrons."}, "notes": ["Sites are numbered by element in the order of the structure's list, and are given only where an element's atoms differ by 0.05 e or more.", "A Bader charge is not an oxidation state: in a salt it's usually smaller, and in an alloy it also counts how the atoms share the space.", "Our own script averages the atoms' charges, and gives any maximum of the density on a bond between two like atoms of a non-metal or metalloid to those atoms.", "Electrons between the atoms, as in an electride, count as an atom's unless the density has a maximum there."], "structure": {"cell": {"a": 3.319, "c": 8.561}, "sites": [["La", "1a", 0, 0, 0], ["Zr", "1a", 0, 0, 0.428], ["Zr", "1b", 0.5, 0.5, 0.6677], ["Cu", "1b", 0.5, 0.5, 0.2567]], "relaxed_in": "r²SCAN", "starting_structure": "a calculated one from the Alexandria database"}, "values": {"mean_charges_e": {"La": 0.67, "Zr": 0.34, "Cu": -1.24}, "charges_of_unlike_sites_e": {"Zr1": 0.8, "Zr2": -0.11}, "mean_basin_volumes_Å3": {"La": 26.9, "Zr": 22.8, "Cu": 21.2}, "electrons_outside_the_atoms_per_formula_unit": 0.13}, "ground_state": {"method": "r²SCAN", "program": "our DFT code", "energy_above_hull_meV_per_atom": 80, "magnetic_order": "none"}, "notes_on_the_results": {"notes": ["The density has maxima away from the nuclei, whose 0.13 electrons per formula unit belong to no atom."]}, "run_times": {"this_property": ["Our DFT code, r²SCAN single point with Bader charges (4 atoms, 2,250 k-points): 45 s on 4 vCPUs (AMD EPYC)."]}}